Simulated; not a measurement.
{"material": "amorphous Nb₂O₅", "defect": "interstitial B", "method": "These results are calculated by density functional theory, in the hybrid HSE06 unless a key names another functional. The film is modelled by 6 periodic cells, with no surface, which were chosen from 8 for a low energy and a wide gap. First the learned potential PET-MAD-S 1.6 quenched them from the melt at about 60 K/ps, with springs to keep hot anions from pairing. r²SCAN then aged each by keeping whichever of over 100 local disturbances lowered it, and r²SCAN+rVV10 relaxed it to zero stress. Plain r²SCAN then relaxed its atoms once more. Each site is a random hollow of a cell. The film only relaxes about the defect, and isn't melted or annealed with it, so an impurity that was there during growth may be bonded otherwise. The search can move the defect by a bond or more, and to another place at each charge. Our plane-wave PAW DFT code relaxed each charge at fixed volume and spin, first in r²SCAN (500 eV) from distorted starts and from the neighbouring charges' structures, and then in HSE06 (450 eV) from the best of those, at Γ. Spin–orbit coupling and zero-point motion are left out. Charged cells have Kumagai and Oba's correction, and vertical levels that of Gake et al., both in our own code, with the film's dielectric constants from perturbation theory in r²SCAN, at Γ in one to three of its cells.", "known_error": "In our tests, mostly on vacancies, H and main-group guests in oxides and nitrides, a site's thermodynamic level in HSE06 moved by 0.05 eV in VASP at the same structures (root mean square), by 0.2 in a cell four times as large, and by 0.2 with 60% more starts, which moved a mean of six sites by 0.1. Most hardly moved, and a few by 1 eV or more. Those starts moved HSE06's vertical levels by 0.4 eV, and formation energies in both HSE06 and r²SCAN by 0.2, apart from two sites in Si₃N₄. Where we compared them, HSE06's gaps of such cells lay from about 1.5 eV under measured ones (SiO₂ and AlN) to about 1 over (Nb₂O₅), so whether a level near an edge is in a real film's gap isn't settled.", "check_against_measurements": "In HSE06, eleven vertical levels in amorphous oxides were 0.9 eV from measured absorption, photoemission and detrapping energies (root mean square), which misses our bar of 0.6, though an absorption also has the attraction that these leave out. The error in a change was 1.2 eV, against 2.1 for predicting none. HSE06's thermodynamic levels in two silicate glasses failed against redox potentials in melts: under 80% of pairs were in order, and changes were worse than predicting none. A melt compensates each charge and these cells don't, and the errors follow the defect's charge, by about 1 eV for each unit.", "warnings": ["Some of these results are doubtful; see the notes after them."], "definitions": "A level is the Fermi level at which two relaxed charges are equal in energy, whatever barrier lies between them. A vertical level keeps the atoms of its first charge, and has no attraction between electron and hole. Each method's edges are its own highest filled and lowest empty levels of the same cell with nothing added. They can be tail states, and they and the film's own traps can lie on the miscoordinated atoms that a fast quench leaves. U is the level at which a charge gains an electron less that at which it loses one. It is given only at sites where every carrier is on or beside the defect, and the spin on the B changes in both steps with no bond between anions made or broken, so its mean needn't be the difference of the mean levels. A carrier counts as spread if under about half of it lies in a sphere of 15 atoms' volume. So small a cell can't hold a shallow, hydrogen-like state. A state with no unpaired electron is spin-restricted. Each method has its own state of each charge, which is the lowest that it found, except that one with a spread carrier has to be 0.7 eV lower to count, and one with a carrier trapped elsewhere 0.5 eV. Charges that weren't tried can be lower, as the film itself can trap further carriers. A bond is any contact within 0.45 Å of the covalent radii's sum that no third atom bridges at over 80°. Formation energies have the Fermi level at the method's own valence edge, and exchange atoms with α-rhombohedral B. They leave out what the glass itself gained, where undoing the defect shows a gain. If the B held all the change, its formal valence would be the charge. An atom's spin or share is that in its Voronoi cell.", "charges_tried": ["+3", "+2", "+1"], "site": "3 of 6", "place_angstrom": [1.76, 5.51, 5.59], "the_host_cells_atoms_by_number_of_bonds_in_r2scan": {"Nb": {"5": 15, "6": 15}, "O": {"1": 1, "2": 58, "3": 16}}, "structure_before_relaxing_made_from_the_r2scan_host": {"lattice_angstrom": [[11.75, 0.633, -0.668], [0.645, 11.845, -0.125], [-0.666, -0.126, 11.288]], "positions_angstrom": {"Nb1": [1.03, 0.92, 2.02], "Nb2": [6.25, 6.37, 5.54], "Nb3": [9.47, 6.59, 7.51], "Nb4": [0.09, 5.66, 10.86], "Nb5": [8.67, 11.7, 2.58], "Nb6": [3.38, 1.25, 7.48], "Nb7": [7.67, 9.99, 5.07], "Nb8": [6.0, 10.78, 8.37], "Nb9": [1.45, 8.86, 9.73], "Nb10": [4.15, 7.57, 7.63], "Nb11": [0.58, 3.43, 3.97], "Nb12": [4.41, 10.89, 3.3], "Nb13": [10.33, 3.9, 0.17], "Nb14": [7.87, 1.0, 9.8], "Nb15": [3.02, 8.23, 1.45], "Nb16": [5.35, 5.57, 0.38], "Nb17": [8.55, 8.78, 1.17], "Nb18": [7.04, 7.08, 9.2], "Nb19": [11.42, 10.81, 0.43], "Nb20": [7.35, 1.25, 6.17], "Nb21": [3.65, 2.7, 1.83], "Nb22": [4.13, 3.24, 5.2], "Nb23": [2.99, 4.23, 8.83], "Nb24": [11.64, 7.61, 2.38], "Nb25": [9.48, 4.25, 5.51], "Nb26": [8.15, 5.89, 2.36], "Nb27": [5.71, 0.15, 0.56], "Nb28": [2.42, 10.56, 6.39], "Nb29": [11.21, 9.23, 5.81], "Nb30": [0.96, 0.78, 9.57], "O31": [3.59, 1.39, 5.61], "O32": [8.13, 5.75, 6.13], "O33": [9.82, 11.8, 10.52], "O34": [11.18, 2.21, 0.68], "O35": [1.4, 8.02, 2.43], "O36": [2.39, 2.18, 9.06], "O37": [2.99, 0.69, 2.69], "O38": [10.12, 4.75, 7.2], "O39": [0.55, 10.19, 6.32], "O40": [8.37, 9.8, 3.23], "O41": [4.38, 6.92, 1.26], "O42": [5.96, 10.76, 4.26], "O43": [0.61, 1.54, 3.81], "O44": [8.98, 5.08, 0.81], "O45": [5.41, 10.92, 1.61], "O46": [3.13, 9.54, 0.25], "O47": [1.53, 0.48, 7.44], "O48": [7.92, 1.45, 7.94], "O49": [4.5, 1.59, 0.55], "O50": [10.93, 4.51, 10.37], "O51": [11.27, 4.06, 4.86], "O52": [7.1, 8.36, 5.47], "O53": [9.52, 9.92, 5.86], "O54": [7.16, 11.25, 6.5], "O55": [5.01, 0.95, 8.31], "O56": [6.58, 4.9, 1.52], "O57": [6.75, 6.25, 3.79], "O58": [10.7, 7.01, 9.0], "O59": [3.63, 3.28, 7.21], "O60": [3.09, 8.11, 9.21], "O61": [2.89, 8.8, 6.75], "O62": [5.62, 6.55, 10.44], "O63": [-0.64, 1.27, 9.3], "O64": [8.01, 10.63, 0.9], "O65": [1.81, 2.95, 2.11], "O66": [8.24, 7.96, 7.9], "O67": [11.47, 8.71, 4.04], "O68": [10.56, 7.38, 6.26], "O69": [1.22, 10.91, 1.94], "O70": [9.6, 7.29, 2.31], "O71": [5.97, 2.27, 5.8], "O72": [6.38, 1.14, 10.79], "O73": [8.73, 2.6, 5.62], "O74": [1.8, 1.0, 0.18], "O75": [5.57, 8.88, 8.31], "O76": [5.22, 10.97, 10.11], "O77": [4.25, 11.04, 7.22], "O78": [11.06, 4.28, 2.01], "O79": [1.36, 7.1, 11.11], "O80": [8.55, 2.7, 10.36], "O81": [10.53, 9.32, 1.21], "O82": [6.77, 1.03, 2.1], "O83": [4.68, 2.9, 3.36], "O84": [1.67, 10.66, 9.24], "O85": [4.66, 7.4, 5.75], "O86": [0.39, 8.4, 8.26], "O87": [2.94, 10.87, 4.67], "O88": [5.23, 4.76, 5.5], "O89": [3.89, 9.15, 2.89], "O90": [11.77, 6.78, 0.6], "O91": [7.25, 7.58, 1.66], "O92": [7.82, 8.21, 10.68], "O93": [10.33, 11.96, 1.94], "O94": [0.59, 5.56, 3.88], "O95": [3.26, 5.87, 7.88], "O96": [4.34, 4.32, 10.01], "O97": [5.9, 6.48, 7.7], "O98": [8.22, 5.74, 9.12], "O99": [8.58, 12.06, 4.48], "O100": [3.9, 4.32, 1.0], "O101": [2.45, 3.8, 4.68], "O102": [8.96, 4.92, 3.73], "O103": [1.45, 4.71, 9.76], "O104": [7.69, 11.03, 9.02], "O105": [-0.15, 9.23, 11.01], "B106": [1.76, 5.51, 5.59]}}, "gap_in_hse06_ev": 4.45, "gap_in_r2scan_ev": 3.34, "levels": [{"charges": "+3/+2", "above_valence_edge_in_hse06_ev": 3.94, "below_conduction_edge_in_hse06_ev": 0.51, "notes_on_hse06": ["Here a carrier lies mainly on the film's atoms beyond the defect's first neighbours at charge +2, in a trap that the film has anyway or that the defect made."]}, {"charges": "+2/+1", "above_valence_edge_in_hse06_ev": 4.05, "below_conduction_edge_in_hse06_ev": 0.39, "notes_on_hse06": ["Here a carrier lies mainly on the film's atoms beyond the defect's first neighbours at charge +2 and +1, in a trap that the film has anyway or that the defect made."]}], "states_in_hse06": [{"charge": "+3", "unpaired_electrons": 0, "lowest_of_the_charges_tried_at_fermi_levels": "below 3.94 eV", "formation_energy_in_r2scan_ev": -10.28, "correction_included_in_hse06_ev": 0.5, "bonds_of_the_added_B": "O at 1.36, O at 1.37, O at 1.38 Å", "unpaired_electrons_tried_in_either_method": [0], "starts": {"HSE06": 1, "r²SCAN": 11}, "largest_force_ev_per_angstrom": 0.02, "relaxed_positions_of_atoms_that_moved_over_0.15_angstrom": {"Nb1": [0.96, 1.16, 1.79], "Nb2": [6.45, 6.39, 5.74], "Nb3": [9.76, 6.5, 7.32], "Nb4": [0.24, 5.53, 10.84], "Nb6": [3.39, 1.38, 7.34], "Nb9": [1.36, 8.89, 9.56], "Nb11": [0.66, 1.91, 5.45], "Nb13": [10.08, 3.96, -0.24], "Nb14": [7.81, 0.84, 9.67], "Nb15": [2.99, 8.27, 1.22], "Nb16": [5.48, 5.6, 0.51], "Nb18": [7.29, 6.78, 9.45], "Nb20": [6.93, 1.23, 6.14], "Nb22": [4.19, 3.55, 5.29], "Nb23": [3.22, 4.25, 8.97], "Nb24": [11.72, 7.72, 2.22], "Nb25": [9.31, 3.98, 5.53], "Nb26": [8.31, 5.88, 2.53], "Nb29": [11.15, 9.34, 5.63], "Nb30": [0.87, 0.75, 9.35], "O31": [2.7, 2.12, 5.61], "O32": [8.19, 5.64, 6.35], "O34": [11.09, 2.64, 0.75], "O35": [1.33, 8.21, 2.23], "O36": [2.39, 2.07, 8.86], "O38": [10.35, 4.7, 6.94], "O39": [0.55, 10.23, 6.16], "O42": [5.86, 10.63, 4.18], "O43": [0.56, 1.24, 3.83], "O44": [9.28, 4.83, 1.2], "O46": [3.13, 9.58, 0.06], "O47": [1.31, 0.7, 7.01], "O48": [7.8, 1.27, 7.75], "O51": [10.59, 2.6, 5.28], "O53": [9.46, 9.98, 5.74], "O54": [6.96, 11.16, 6.47], "O56": [6.79, 5.01, 1.62], "O57": [7.08, 6.2, 4.0], "O58": [10.98, 6.78, 8.81], "O59": [3.89, 3.4, 7.36], "O60": [2.97, 8.17, 9.06], "O61": [3.02, 8.82, 6.63], "O63": [-0.69, 1.26, 8.99], "O65": [1.89, 2.9, 1.9], "O66": [8.48, 7.58, 8.15], "O67": [11.47, 8.78, 3.91], "O68": [10.57, 7.45, 6.03], "O69": [1.11, 11.14, 1.75], "O71": [5.15, 1.79, 5.91], "O73": [7.81, 2.87, 5.63], "O74": [1.52, 0.96, -0.04], "O75": [5.42, 9.07, 8.12], "O77": [4.08, 11.27, 7.23], "O78": [12.42, 4.42, 4.51], "O80": [8.51, 2.63, 10.02], "O83": [4.56, 2.89, 3.56], "O84": [1.67, 10.69, 8.88], "O85": [4.71, 7.16, 5.87], "O86": [0.31, 8.47, 8.11], "O88": [5.59, 4.67, 5.62], "O89": [3.74, 9.2, 2.74], "O90": [11.94, 6.68, 0.63], "O91": [7.37, 7.52, 1.8], "O92": [7.87, 8.1, 10.77], "O94": [0.86, 5.78, 3.93], "O95": [3.43, 5.87, 8.17], "O96": [4.52, 4.26, 10.21], "O97": [6.08, 6.59, 7.85], "O98": [8.28, 5.35, 9.79], "O99": [8.33, 12.13, 4.52], "O100": [4.14, 4.3, 1.21], "O101": [2.79, 4.73, 4.84], "O102": [9.27, 4.85, 3.91], "O103": [1.67, 4.56, 10.01], "O105": [-0.16, 9.33, 10.9], "B106": [1.43, 4.78, 4.64]}}, {"charge": "+2", "unpaired_electrons": 1, "carriers": "some trapped elsewhere in the film", "lowest_of_the_charges_tried_at_fermi_levels": "above 3.94 eV and below 4.05 eV", "correction_included_in_hse06_ev": 0.35, "bonds_of_the_added_B": "O at 1.36, O at 1.37, O at 1.38 Å", "atoms_with_most_spin": [{"atom": "Nb26", "spin": 0.52, "from_the_added_atom_angstrom": 5.1, "bonds": "O at 1.99, O at 2.00, O at 2.00, O at 2.00, O at 2.00, O at 2.11 Å"}, {"atom": "Nb13", "spin": 0.1, "from_the_added_atom_angstrom": 5.5, "bonds": "O at 1.82, O at 1.84, O at 1.85, O at 2.00, O at 2.20 Å"}], "unpaired_electrons_tried_in_either_method": [1], "starts": {"HSE06": 2, "r²SCAN": 17}, "largest_force_ev_per_angstrom": 0.016, "relaxed_positions_of_atoms_that_moved_over_0.15_angstrom": {"Nb1": [0.91, 1.19, 1.79], "Nb2": [6.46, 6.4, 5.72], "Nb3": [9.76, 6.51, 7.32], "Nb4": [0.23, 5.54, 10.84], "Nb6": [3.39, 1.39, 7.34], "Nb8": [5.9, 10.89, 8.38], "Nb9": [1.37, 8.89, 9.57], "Nb11": [0.65, 1.9, 5.46], "Nb13": [10.04, 4.01, -0.3], "Nb14": [7.79, 0.84, 9.67], "Nb15": [3.0, 8.27, 1.23], "Nb16": [5.47, 5.57, 0.53], "Nb18": [7.3, 6.79, 9.45], "Nb20": [6.93, 1.24, 6.14], "Nb22": [4.18, 3.56, 5.29], "Nb23": [3.22, 4.24, 8.98], "Nb24": [11.71, 7.74, 2.22], "Nb25": [9.3, 3.98, 5.53], "Nb26": [8.32, 5.88, 2.53], "Nb29": [11.15, 9.35, 5.64], "Nb30": [0.89, 0.75, 9.38], "O31": [2.7, 2.12, 5.61], "O32": [8.19, 5.63, 6.36], "O34": [11.08, 2.62, 0.69], "O35": [1.35, 8.2, 2.25], "O36": [2.4, 2.08, 8.88], "O38": [10.36, 4.72, 6.94], "O39": [0.55, 10.25, 6.18], "O42": [5.87, 10.64, 4.18], "O43": [0.54, 1.23, 3.82], "O44": [9.28, 4.82, 1.13], "O46": [3.15, 9.58, 0.06], "O47": [1.32, 0.71, 7.02], "O48": [7.79, 1.26, 7.75], "O51": [10.61, 2.58, 5.31], "O54": [6.96, 11.16, 6.47], "O56": [6.76, 4.99, 1.65], "O57": [7.02, 6.22, 4.01], "O58": [10.98, 6.8, 8.82], "O59": [3.87, 3.41, 7.36], "O60": [2.97, 8.16, 9.07], "O61": [3.01, 8.83, 6.65], "O62": [5.73, 6.48, 10.54], "O63": [-0.67, 1.26, 9.03], "O65": [1.88, 2.89, 1.94], "O66": [8.48, 7.6, 8.14], "O67": [11.48, 8.8, 3.92], "O68": [10.57, 7.46, 6.04], "O69": [1.1, 11.14, 1.76], "O71": [5.14, 1.79, 5.91], "O73": [7.8, 2.86, 5.61], "O74": [1.57, 0.96, -0.02], "O75": [5.4, 9.08, 8.11], "O77": [4.08, 11.28, 7.23], "O78": [12.41, 4.41, 4.5], "O79": [1.31, 7.19, 10.99], "O80": [8.46, 2.62, 10.0], "O83": [4.57, 2.91, 3.57], "O84": [1.7, 10.69, 8.88], "O85": [4.69, 7.16, 5.88], "O86": [0.31, 8.47, 8.12], "O88": [5.58, 4.67, 5.66], "O89": [3.73, 9.2, 2.75], "O90": [11.93, 6.71, 0.63], "O94": [0.84, 5.78, 3.93], "O95": [3.43, 5.86, 8.18], "O96": [4.52, 4.23, 10.21], "O97": [6.07, 6.61, 7.88], "O98": [8.33, 5.35, 9.72], "O99": [8.32, 12.13, 4.52], "O100": [4.12, 4.28, 1.21], "O101": [2.78, 4.74, 4.83], "O102": [9.28, 4.81, 3.91], "O103": [1.67, 4.58, 10.02], "O105": [-0.15, 9.35, 10.89], "B106": [1.42, 4.78, 4.63]}}, {"charge": "+1", "unpaired_electrons": 2, "carriers": "some trapped elsewhere in the film", "lowest_of_the_charges_tried_at_fermi_levels": "above 4.05 eV", "correction_included_in_hse06_ev": 0.25, "bonds_of_the_added_B": "O at 1.36, O at 1.37, O at 1.37 Å", "atoms_with_most_spin": [{"atom": "Nb7", "spin": 0.64, "from_the_added_atom_angstrom": 7.3, "bonds": "O at 1.80, O at 2.01, O at 2.05, O at 2.07, O at 2.09, O at 2.31 Å"}, {"atom": "Nb26", "spin": 0.52, "from_the_added_atom_angstrom": 5.1, "bonds": "O at 1.99, O at 1.99, O at 2.00, O at 2.01, O at 2.01, O at 2.11 Å"}, {"atom": "Nb13", "spin": 0.1, "from_the_added_atom_angstrom": 5.5, "bonds": "O at 1.82, O at 1.83, O at 1.85, O at 2.00, O at 2.19 Å"}], "other_minima": [{"uncorrected_energy_over_this_in_hse06_ev": 0.29, "unpaired_electrons": 0, "carriers": "some spread over the cell"}, {"uncorrected_energy_over_this_in_hse06_ev": 1.24, "unpaired_electrons": 0}], "unpaired_electrons_tried_in_either_method": [0, 2], "starts": {"HSE06": 3, "r²SCAN": 30}, "largest_force_ev_per_angstrom": 0.054, "relaxed_positions_of_atoms_that_moved_over_0.15_angstrom": {"Nb1": [0.92, 1.19, 1.82], "Nb2": [6.48, 6.42, 5.73], "Nb3": [9.77, 6.49, 7.34], "Nb4": [0.22, 5.55, 10.88], "Nb6": [3.37, 1.4, 7.36], "Nb8": [5.9, 10.91, 8.37], "Nb10": [4.29, 7.59, 7.68], "Nb11": [0.65, 1.9, 5.47], "Nb13": [10.06, 4.02, -0.28], "Nb14": [7.78, 0.86, 9.69], "Nb15": [3.01, 8.27, 1.26], "Nb16": [5.47, 5.56, 0.53], "Nb17": [8.57, 8.79, 1.33], "Nb18": [7.32, 6.82, 9.5], "Nb20": [6.89, 1.2, 6.17], "Nb22": [4.19, 3.57, 5.31], "Nb23": [3.2, 4.24, 9.01], "Nb24": [11.71, 7.75, 2.27], "Nb25": [9.27, 3.96, 5.56], "Nb26": [8.33, 5.87, 2.55], "Nb29": [11.16, 9.33, 5.69], "Nb30": [0.88, 0.74, 9.4], "O31": [2.69, 2.11, 5.61], "O32": [8.19, 5.61, 6.38], "O34": [11.1, 2.63, 0.71], "O35": [1.36, 8.19, 2.27], "O36": [2.37, 2.08, 8.9], "O38": [10.34, 4.69, 6.98], "O42": [5.83, 10.69, 4.19], "O43": [0.53, 1.23, 3.84], "O44": [9.3, 4.81, 1.18], "O46": [3.15, 9.58, 0.09], "O47": [1.31, 0.71, 7.03], "O48": [7.76, 1.31, 7.78], "O51": [10.62, 2.58, 5.34], "O52": [7.15, 8.3, 5.6], "O54": [6.92, 11.22, 6.52], "O56": [6.77, 4.99, 1.64], "O57": [7.0, 6.17, 4.02], "O58": [10.97, 6.8, 8.84], "O59": [3.82, 3.42, 7.37], "O60": [3.0, 8.18, 9.09], "O61": [3.01, 8.82, 6.67], "O62": [5.72, 6.48, 10.55], "O63": [-0.69, 1.23, 9.05], "O65": [1.89, 2.9, 1.94], "O66": [8.48, 7.58, 8.15], "O68": [10.6, 7.42, 6.06], "O69": [1.1, 11.15, 1.78], "O71": [5.13, 1.82, 5.94], "O73": [7.81, 2.82, 5.6], "O74": [1.57, 0.95, -0.01], "O75": [5.41, 9.1, 8.11], "O77": [4.08, 11.29, 7.22], "O78": [12.41, 4.42, 4.52], "O79": [1.31, 7.2, 11.0], "O80": [8.47, 2.64, 10.04], "O83": [4.58, 2.92, 3.58], "O84": [1.71, 10.69, 8.91], "O85": [4.68, 7.14, 5.9], "O88": [5.57, 4.67, 5.7], "O89": [3.75, 9.17, 2.78], "O90": [11.93, 6.7, 0.64], "O91": [7.33, 7.58, 1.81], "O94": [0.84, 5.77, 3.93], "O95": [3.42, 5.87, 8.22], "O96": [4.53, 4.22, 10.22], "O97": [6.07, 6.63, 7.91], "O98": [8.34, 5.38, 9.79], "O99": [8.31, 12.09, 4.54], "O100": [4.12, 4.27, 1.22], "O101": [2.78, 4.74, 4.84], "O102": [9.28, 4.79, 3.93], "O103": [1.68, 4.59, 10.07], "O105": [-0.14, 9.37, 10.92], "B106": [1.42, 4.78, 4.64]}}], "notes_on_the_results": {"warnings": ["A later check found that this learned potential's quench tends to leave Nb₂O₅ too open. We haven't tested how that affects the defects."]}}